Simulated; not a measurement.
{"material": "amorphous TiO₂", "defect": "Mn in place of Ti", "method": "These results are calculated by density functional theory, in the hybrid HSE06 unless a key names another functional. The film is modelled by 6 periodic cells, with no surface, which were chosen from 8 for a low energy and a wide gap. First the learned potential PET-MAD-S 1.6 quenched them from the melt at about 50 K/ps, with springs to keep hot anions from pairing. r²SCAN then aged each by keeping whichever of over 100 local disturbances lowered it, and r²SCAN+rVV10 relaxed it to zero stress. Plain r²SCAN then relaxed its atoms once more. Each site is a random Ti atom of a cell. The film only relaxes about the defect, and isn't melted or annealed with it, so an impurity that was there during growth may be bonded otherwise. Our plane-wave PAW DFT code relaxed each charge at fixed volume and spin, first in r²SCAN (500 eV) from distorted starts and from the neighbouring charges' structures, and then in HSE06 (450 eV) from the best of those, at Γ. Spin–orbit coupling and zero-point motion are left out. Charged cells have Kumagai and Oba's correction, and vertical levels that of Gake et al., both in our own code, with the film's dielectric constants from perturbation theory in r²SCAN, at Γ in one to three of its cells.", "known_error": "In our tests, mostly on vacancies, H and main-group guests in oxides and nitrides, a site's thermodynamic level in HSE06 moved by 0.05 eV in VASP at the same structures (root mean square), by 0.2 in a cell four times as large, and by 0.2 with 60% more starts, which moved a mean of six sites by 0.1. Most hardly moved, and a few by 1 eV or more. Those starts moved HSE06's vertical levels by 0.4 eV, and formation energies in both HSE06 and r²SCAN by 0.2, apart from two sites in Si₃N₄. Where we compared them, HSE06's gaps of such cells lay from about 1.5 eV under measured ones (SiO₂ and AlN) to about 1 over (Nb₂O₅), so whether a level near an edge is in a real film's gap isn't settled.", "check_against_measurements": "In HSE06, eleven vertical levels in amorphous oxides were 0.9 eV from measured absorption, photoemission and detrapping energies (root mean square), which misses our bar of 0.6, though an absorption also has the attraction that these leave out. The error in a change was 1.2 eV, against 2.1 for predicting none. HSE06's thermodynamic levels in two silicate glasses failed against redox potentials in melts: under 80% of pairs were in order, and changes were worse than predicting none. A melt compensates each charge and these cells don't, and the errors follow the defect's charge, by about 1 eV for each unit.", "definitions": "A level is the Fermi level at which two relaxed charges are equal in energy, whatever barrier lies between them. A vertical level keeps the atoms of its first charge, and has no attraction between electron and hole. Each method's edges are its own highest filled and lowest empty levels of the same cell with nothing added. They can be tail states, and they and the film's own traps can lie on the miscoordinated atoms that a fast quench leaves. U is the level at which a charge gains an electron less that at which it loses one. It is given only at sites where every carrier is on or beside the defect, and the spin on the Mn changes in both steps with no bond between anions made or broken, so its mean needn't be the difference of the mean levels. A carrier counts as spread if under about half of it lies in a sphere of 15 atoms' volume. So small a cell can't hold a shallow, hydrogen-like state. A state with no unpaired electron is spin-restricted. Each method has its own state of each charge, which is the lowest that it found, except that one with a spread carrier has to be 0.7 eV lower to count, and one with a carrier trapped elsewhere 0.5 eV. Charges that weren't tried can be lower, as the film itself can trap further carriers. A bond is any contact within 0.45 Å of the covalent radii's sum that no third atom bridges at over 80°. Formation energies have the Fermi level at the method's own valence edge, and exchange atoms with δ-Mn and ω-Ti. They leave out what the glass itself gained, where undoing the defect shows a gain. If the Mn held all the change, its formal valence would be the charge plus 4. An atom's spin or share is that in its Voronoi cell.", "charges_tried": ["+1", "0", "−1", "−2"], "site": "1 of 6", "place_angstrom": [9.12, 6.42, 0.58], "bonds_of_the_Ti_that_was_there_in_r2scan": "O at 1.78, O at 1.82, O at 1.83, O at 1.85 Å", "the_host_cells_atoms_by_number_of_bonds_in_r2scan": {"O": {"2": 14, "3": 55, "4": 3}, "Ti": {"4": 1, "5": 11, "6": 22, "7": 2}}, "structure_before_relaxing_made_from_the_r2scan_host": {"lattice_angstrom": [[10.664, 0.099, 0.021], [0.099, 10.546, 0.112], [0.021, 0.118, 11.075]], "positions_angstrom": {"O1": [8.8, 3.4, 10.56], "O2": [9.72, 7.33, 10.16], "O3": [4.75, 6.49, 8.78], "O4": [3.1, 1.81, 10.62], "O5": [5.94, 9.86, 2.09], "O6": [5.13, 2.06, 8.07], "O7": [6.82, 10.5, 8.27], "O8": [3.29, 4.92, 2.75], "O9": [7.16, 10.32, 5.16], "O10": [10.29, 5.09, 1.02], "O11": [1.79, 2.48, 8.04], "O12": [2.86, 7.14, 7.31], "O13": [4.77, 0.85, 5.67], "O14": [10.26, 10.37, 5.11], "O15": [7.7, 7.9, 4.35], "O16": [4.46, 7.49, 2.28], "O17": [3.17, 9.18, 0.49], "O18": [6.52, 1.99, 11.0], "O19": [8.03, 10.03, 11.21], "O20": [10.56, 7.24, 7.83], "O21": [1.97, 7.42, 9.89], "O22": [2.68, 9.36, 2.98], "O23": [3.44, 0.05, 8.22], "O24": [3.84, 6.53, 4.94], "O25": [1.55, 10.35, 9.68], "O26": [4.18, 1.03, 3.21], "O27": [5.15, 9.0, 4.48], "O28": [8.65, 10.0, 3.05], "O29": [1.54, 6.83, 1.8], "O30": [9.84, 3.79, 7.91], "O31": [1.67, 1.27, 3.7], "O32": [7.6, 3.96, 4.65], "O33": [9.68, 2.14, 3.57], "O34": [9.09, 7.87, 1.73], "O35": [2.23, 4.7, 11.14], "O36": [9.08, 6.11, 3.54], "O37": [8.79, 5.57, 6.03], "O38": [9.51, 9.46, 8.94], "O39": [1.17, 9.17, 7.6], "O40": [0.3, 9.16, 2.86], "O41": [4.83, 3.27, 4.34], "O42": [8.1, 3.45, 1.87], "O43": [4.47, 4.78, 6.66], "O44": [0.3, 9.07, 0.34], "O45": [8.47, 1.62, 6.17], "O46": [6.2, 7.94, 11.08], "O47": [2.41, 3.32, 5.16], "O48": [3.74, 4.14, 9.2], "O49": [6.92, 1.63, 3.42], "O50": [5.19, 10.28, 10.47], "O51": [0.47, 2.68, 10.43], "O52": [5.61, 3.86, 1.54], "O53": [7.49, 5.64, 0.33], "O54": [6.21, 4.44, 9.73], "O55": [10.56, 7.53, 4.98], "O56": [2.18, 8.62, 5.2], "O57": [6.32, 6.72, 5.97], "O58": [9.71, 1.13, 1.04], "O59": [5.24, 8.75, 7.02], "O60": [1.5, 4.92, 8.7], "O61": [6.12, 5.5, 3.34], "O62": [4.41, 6.05, 11.19], "O63": [0.78, 4.79, 3.56], "O64": [0.85, 3.05, 1.94], "O65": [8.29, 8.88, 6.92], "O66": [8.31, 1.38, 9.09], "O67": [10.45, 3.67, 5.52], "O68": [1.2, 5.61, 6.14], "O69": [10.38, 1.09, 7.86], "O70": [7.39, 6.85, 8.74], "O71": [2.15, 0.57, 5.9], "O72": [7.06, 3.81, 7.34], "Ti73": [9.82, 2.92, 1.1], "Ti74": [3.1, 5.91, 9.79], "Ti75": [6.64, 3.42, 3.13], "Ti76": [5.33, 3.8, 8.12], "Ti77": [3.32, 10.65, 10.24], "Ti78": [4.73, 5.55, 1.94], "Ti79": [8.93, 7.76, 8.34], "Ti80": [7.44, 5.97, 4.61], "Ti81": [0.98, 4.05, 7.27], "Ti82": [3.41, 1.68, 4.71], "Ti83": [3.72, 8.1, 3.95], "Ti84": [9.38, 8.11, 3.58], "Ti85": [5.81, 10.7, 3.7], "Ti86": [1.64, 8.59, 1.57], "Ti87": [0.62, 2.85, 3.87], "Ti88": [0.65, 8.61, 9.5], "Ti89": [4.6, 6.89, 6.95], "Ti90": [1.29, 10.05, 4.34], "Ti91": [9.83, 2.5, 9.2], "Ti92": [6.24, 6.41, 10.04], "Ti93": [1.54, 0.41, 7.6], "Ti94": [1.39, 4.95, 1.73], "Ti95": [1.28, 7.54, 6.52], "Ti96": [3.77, 4.58, 4.9], "Ti97": [5.05, 0.29, 7.38], "Ti98": [10.35, 5.62, 4.93], "Ti99": [9.4, 9.91, 1.3], "Ti100": [5.06, 8.83, 0.93], "Ti101": [8.68, 0.77, 4.37], "Ti102": [2.23, 3.2, 9.84], "Ti103": [8.46, 3.6, 6.33], "Ti104": [6.75, 8.65, 5.86], "Ti105": [7.0, 3.58, 0.18], "Ti106": [6.84, 0.49, 10.09], "Ti107": [8.76, 10.77, 7.73], "Mn108": [9.12, 6.42, 0.58]}}, "gap_in_hse06_ev": 4.27, "gap_in_r2scan_ev": 3.01, "levels": [{"charges": "+1/0", "above_valence_edge_in_hse06_ev": 1.87, "below_conduction_edge_in_hse06_ev": 2.4, "above_valence_edge_in_r2scan_ev": 1.61}, {"charges": "0/−1", "above_valence_edge_in_hse06_ev": 1.67, "below_conduction_edge_in_hse06_ev": 2.6, "above_valence_edge_in_r2scan_ev": 1.51}, {"charges": "−1/−2", "above_valence_edge_in_hse06_ev": 2.34, "below_conduction_edge_in_hse06_ev": 1.93, "above_valence_edge_in_r2scan_ev": 1.93}, {"charges": "+1/−1", "above_valence_edge_in_hse06_ev": 1.77, "below_conduction_edge_in_hse06_ev": 2.5, "above_valence_edge_in_r2scan_ev": 1.56}], "vertical_levels": [{"from_charge": "+1", "to_charge": "0", "above_valence_edge_in_hse06_ev": 3.2, "below_conduction_edge_in_hse06_ev": 1.07}, {"from_charge": "0", "to_charge": "+1", "above_valence_edge_in_hse06_ev": 0.56, "below_conduction_edge_in_hse06_ev": 3.71}, {"from_charge": "0", "to_charge": "−1", "above_valence_edge_in_hse06_ev": 3.42, "below_conduction_edge_in_hse06_ev": 0.85}, {"from_charge": "−1", "to_charge": "0", "above_valence_edge_in_hse06_ev": 0.09, "below_conduction_edge_in_hse06_ev": 4.18}, {"from_charge": "−1", "to_charge": "−2", "above_valence_edge_in_hse06_ev": 4.37, "below_conduction_edge_in_hse06_ev": -0.1, "notes_on_hse06": ["Here it lies within the conduction band."]}, {"from_charge": "−2", "to_charge": "−1", "above_valence_edge_in_hse06_ev": 1.0, "below_conduction_edge_in_hse06_ev": 3.27}], "u_by_charge_in_hse06_ev": {"0": -0.2, "−1": 0.67}, "states_in_hse06": [{"charge": "+1", "unpaired_electrons": 2, "carriers": "on or beside the defect", "lowest_of_the_charges_tried_at_fermi_levels": "below 1.77 eV", "formation_energy_in_r2scan_ev": 3.53, "correction_included_in_hse06_ev": -0.02, "bonds_of_the_added_Mn": "O at 1.64, O at 1.65, O at 1.70, O at 1.74 Å", "atoms_with_most_spin": [{"atom": "Mn108", "spin": 1.73}], "unpaired_electrons_tried_in_either_method": [0, 2], "starts": {"HSE06": 2, "r²SCAN": 11}, "largest_force_ev_per_angstrom": 0.026, "relaxed_positions_of_atoms_that_moved_over_0.15_angstrom": {"O3": [4.72, 6.69, 8.95], "O5": [5.81, 9.95, 2.15], "O8": [3.22, 4.78, 2.45], "O10": [10.21, 5.23, 1.01], "O11": [1.7, 2.34, 8.15], "O12": [2.99, 7.17, 7.09], "O24": [3.71, 6.38, 4.62], "O26": [4.05, 1.14, 3.33], "O31": [1.59, 1.42, 3.83], "O33": [9.55, 2.08, 3.52], "O41": [4.58, 3.38, 4.5], "O43": [4.61, 4.93, 6.87], "O47": [2.41, 3.36, 5.72], "O53": [7.68, 5.71, 0.29], "O54": [6.28, 4.58, 9.76], "O60": [1.6, 4.79, 8.56], "O64": [0.72, 3.12, 1.89], "O70": [7.34, 7.01, 8.78], "Ti73": [9.84, 2.83, 0.95], "Ti74": [3.12, 5.86, 9.96], "Ti75": [6.79, 3.46, 3.04], "Ti81": [1.06, 3.92, 7.16], "Ti82": [3.37, 1.78, 4.85], "Ti85": [5.68, 10.8, 3.75], "Ti87": [0.43, 2.82, 3.77], "Ti89": [4.72, 7.03, 7.18], "Ti96": [3.69, 4.65, 5.29]}}, {"charge": "0", "unpaired_electrons": 3, "carriers": "on or beside the defect", "formation_energy_in_r2scan_ev": 5.15, "bonds_of_the_added_Mn": "O at 1.70, O at 1.70, O at 1.83, O at 1.85 Å", "atoms_with_most_spin": [{"atom": "Mn108", "spin": 2.76}], "other_minima": [{"uncorrected_energy_over_this_in_hse06_ev": 0.39, "unpaired_electrons": 3}], "unpaired_electrons_tried_in_either_method": [1, 3], "starts": {"HSE06": 3, "r²SCAN": 12}, "largest_force_ev_per_angstrom": 0.014, "relaxed_positions_of_atoms_that_moved_over_0.15_angstrom": {"O3": [4.73, 6.65, 8.93], "O8": [3.2, 4.81, 2.46], "O11": [1.72, 2.35, 8.12], "O12": [2.97, 7.17, 7.12], "O24": [3.72, 6.4, 4.65], "O26": [4.08, 1.12, 3.33], "O31": [1.61, 1.41, 3.82], "O41": [4.58, 3.37, 4.48], "O43": [4.57, 4.92, 6.83], "O47": [2.38, 3.35, 5.66], "O60": [1.54, 4.79, 8.55], "Ti73": [9.84, 2.89, 0.95], "Ti74": [3.13, 5.87, 9.94], "Ti75": [6.76, 3.45, 3.03], "Ti81": [1.03, 3.92, 7.14], "Ti82": [3.38, 1.77, 4.84], "Ti87": [0.47, 2.83, 3.78], "Ti89": [4.71, 7.01, 7.16], "Ti96": [3.67, 4.65, 5.25]}}, {"charge": "−1", "unpaired_electrons": 4, "carriers": "on or beside the defect", "lowest_of_the_charges_tried_at_fermi_levels": "above 1.77 eV and below 2.34 eV", "formation_energy_in_r2scan_ev": 6.66, "correction_included_in_hse06_ev": 0.09, "bonds_of_the_added_Mn": "O at 1.84, O at 1.87, O at 1.97, O at 1.99, O at 2.20 Å", "atoms_with_most_spin": [{"atom": "Mn108", "spin": 3.75}], "other_minima": [{"uncorrected_energy_over_this_in_hse06_ev": 0.16, "unpaired_electrons": 4}], "unpaired_electrons_tried_in_either_method": [0, 2, 4], "starts": {"HSE06": 4, "r²SCAN": 14}, "largest_force_ev_per_angstrom": 0.032, "relaxed_positions_of_atoms_that_moved_over_0.15_angstrom": {"O2": [10.09, 7.44, 10.03], "O8": [3.44, 5.0, 2.99], "O10": [10.09, 5.21, 0.83], "O12": [2.83, 6.94, 7.45], "O17": [3.12, 9.33, 0.56], "O20": [10.4, 7.19, 7.5], "O24": [3.92, 6.61, 5.07], "O30": [9.91, 3.75, 7.78], "O35": [2.09, 4.73, 11.09], "O43": [4.62, 4.83, 6.66], "O46": [6.03, 8.04, 11.06], "O47": [2.51, 3.36, 5.35], "O53": [7.24, 5.6, 0.54], "O55": [10.62, 7.46, 4.85], "O57": [6.43, 6.72, 6.07], "O60": [1.49, 4.94, 8.53], "O62": [4.53, 5.95, 11.31], "O64": [0.68, 3.07, 1.81], "O65": [8.19, 8.89, 7.04], "O70": [7.77, 6.84, 9.42], "Ti73": [9.71, 2.9, 0.96], "Ti74": [2.89, 6.08, 9.11], "Ti77": [3.31, 10.8, 10.28], "Ti81": [1.06, 3.88, 7.02], "Ti84": [9.35, 8.05, 3.4], "Ti87": [0.54, 2.81, 3.7], "Ti88": [0.72, 8.71, 9.62], "Ti92": [6.01, 6.38, 10.29], "Ti94": [1.03, 5.06, 1.49], "Ti102": [2.22, 3.39, 9.84], "Mn108": [8.82, 6.46, 0.0]}}, {"charge": "−2", "unpaired_electrons": 5, "carriers": "on or beside the defect", "lowest_of_the_charges_tried_at_fermi_levels": "above 2.34 eV", "formation_energy_in_r2scan_ev": 8.59, "correction_included_in_hse06_ev": 0.14, "bonds_of_the_added_Mn": "O at 1.98, O at 2.00, O at 2.01, O at 2.01 Å", "atoms_with_most_spin": [{"atom": "Mn108", "spin": 4.56}], "other_minima": [{"uncorrected_energy_over_this_in_hse06_ev": 0.08, "unpaired_electrons": 5}], "unpaired_electrons_tried_in_either_method": [1, 3, 5], "starts": {"HSE06": 2, "r²SCAN": 13}, "largest_force_ev_per_angstrom": 0.026, "relaxed_positions_of_atoms_that_moved_over_0.15_angstrom": {"O2": [9.93, 7.48, 10.01], "O8": [3.42, 4.95, 2.83], "O20": [10.41, 7.2, 7.51], "O53": [7.21, 5.58, 0.41], "O55": [10.65, 7.48, 4.87], "O70": [7.5, 6.82, 8.88], "Ti94": [1.22, 4.94, 1.63], "Mn108": [9.01, 6.47, 0.49]}}]}